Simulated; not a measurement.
{"step": "cyclo[C(C(CH2)(CH3))CHCHC(CH3)CHCH]* → cyclo[C(C(CH)(CH3))CHCHC(CH3)CHCH]* + H*", "face": "Ru(0001)", "about": "Part of a network of reactions for the thermal atomic layer deposition of Ru on itself. The slab was cut from the crystal at rev-vdW-DF2's lattice (a = 2.711, c = 4.276 Å), and is 6.4 Å thick, with its lowest 50% of atoms held. In rev-vdW-DF2's tests of this slab with Cl, CO and an adatom, a finer k-mesh than the energies' moved an energy of adsorption by up to 0.01 eV (0.5%), a wider cell (where the site was the same) by 0.01 eV (0.6%), and more held layers by 0.07 eV (3.3%), where the percentages are of those energies' mean size.", "method": "Plane-wave PAW DFT in our DFT code. rev-vdW-DF2 made the structures and vibrations, from starts that learned potentials proposed, and r²SCAN+rVV10, optB88-vdW and RPBE are single points on those structures. optB88-vdW is close kin to rev-vdW-DF2, so their agreement shows little, and RPBE has no dispersion, so it binds large fragments too weakly. A star marks what is adsorbed. Each fragment is alone in its cell on a clean face, where a film that grows is crowded and rough. Energies are electronic, with no zero-point energy unless they say so. The slab is Ru100, with its lowest 50 atoms held, in a cell of 1.59 nm² by 25 Å, with a dipole correction. Its k-mesh is 2×2 shifted for structures and 3×3 shifted for energies, which are extrapolated from a Gaussian smearing of 0.2 eV. Each energy had a search for lower electronic states. rev-vdW-DF2's also tested for a magnet, and the other methods have spin only where it found one. Wavenumbers are with the slab held still, so by the reduced mass the stretch of a bond to one of its atoms is too low, by up to about half where that atom is much the lighter. Reactants and products are each at their lowest found, and apart, from runs that aren't among those timed here. Free molecules and solids were relaxed in rev-vdW-DF2 too, in cells and meshes of their own, and each method has one cutoff for them and the slab. Atoms count as bonded within 1.22 times the sum of their covalent radii plus 0.1 Å, and hollows of different stacking aren't told apart.", "search": "The learned potential PET-MAD began 18 scans and 40 guesses with the bonds half made, and refined the lowest, which it also tried at 24 other places. Another learned potential climbed from 32 copies of the lowest tops. DFT tried 3 of the lowest paths, and a lower one may exist. Moves between sites and conformers are taken to be faster than the step. One calculator jumped between all these structures, which is the likely cause of any warning on its trajectory's energy.", "known_errors": ["Against 15 barriers of small molecules on Ru, Rh, Ir and NiAl, derived from measurements (three are those of functionals that match molecular beams, one of them RPBE), the mean absolute error was 0.41 eV (46% of the mean size) in rev-vdW-DF2, 0.50 (55%) in r²SCAN+rVV10, 0.35 (39%) in optB88-vdW and 0.16 (18%) in RPBE. On average rev-vdW-DF2 put the 7 from the gas 0.56 eV (77%) too low, the 5 splittings on the surface 0.29 eV (31%) too low and the 3 recombinations 0.28 eV (22%) too high. In rev-vdW-DF2, 29 differences between them of over 0.2 eV (0.87 on average) were 58% off, and 86% had the right sign. So rev-vdW-DF2 missed our pass mark (0.2 eV and 25%, with differences under 50% off and 85% right in sign). RPBE met it. Trends between faces are barely tested. No measured case had a halogen, a precursor or a large ligand, or was on Mo or a silicide.", "A random 162 steps were searched again on PET-MAD alone, about three times as hard and from another seed. In rev-vdW-DF2 its top was over 0.1 eV lower (about 14% of a typical barrier) in 24, and that much higher in 11. Only 10 of the lower ones were converged saddles that lead to the products, and those were at most 0.5 eV lower.", "As a test of the program alone, VASP made r²SCAN+rVV10 single points on the same structures for 1099 steps of smaller fragments without spin. Its barriers differed from our DFT code's by a mean 0.004 eV (0.6% of their mean size), and by at most 0.03."], "outcome": "The top is a saddle that was converged on DFT's forces, with a negative curvature along its mode. DFT relaxations from its two sides gave the structures before and after it. Those could stop at 0.05 eV/Å, so either may be a shelf and no true minimum.", "top_above_the_reactants_eV": {"rev-vdW-DF2": 0.44, "r²SCAN+rVV10": 0.46, "optB88-vdW": 0.5, "RPBE": 0.46, "range": "0.06 eV, 13% of their mean size (0.06 eV without RPBE)"}, "top_above_the_free_molecule_eV": {"rev-vdW-DF2": -3.55, "r²SCAN+rVV10": -4.11, "optB88-vdW": -3.13, "RPBE": -0.67, "range": "3.44 eV, 120% of their mean size (0.98 eV without RPBE)", "signs": "agree"}, "reaction_energy_eV": {"rev-vdW-DF2": -0.21, "r²SCAN+rVV10": -0.24, "optB88-vdW": -0.15, "RPBE": -0.19, "range": "0.09 eV, 46% of their mean size (0.09 eV without RPBE)", "signs": "agree"}, "rates": {"about": "By transition-state theory, at kT/h over the highest in free energy of the top and the two sides, with no tunnelling, diffusion or count of equivalent paths. Where two fragments meet, a constant is per site, and is to be multiplied by both coverages. The adsorbate's atoms vibrate harmonically on a rigid slab, with imaginary modes and those under 50 cm⁻¹ raised to that, which understates the entropy of what is loosely bound.", "°C": [200, 300, 400], "forward": {"rev-vdW-DF2_zero_point_change_to_the_top_eV": -0.14, "rev-vdW-DF2_prefactor_over_the_top_at_300_°C_per_s": "7.9e+12", "log10_rate_constant_per_s": {"rev-vdW-DF2": [9.6, 10.2, 10.7], "r²SCAN+rVV10": [9.4, 10.1, 10.5], "optB88-vdW": [9.0, 9.7, 10.3], "RPBE": [9.4, 10.1, 10.5], "range": [0.6, 0.5, 0.4], "range_without_RPBE": [0.6, 0.5, 0.4]}}, "backward": {"rev-vdW-DF2_zero_point_change_to_the_top_eV": -0.01, "rev-vdW-DF2_prefactor_over_the_top_at_300_°C_per_s": "1.1e+13", "log10_rate_constant_per_s": {"rev-vdW-DF2": [6.1, 7.3, 8.2], "r²SCAN+rVV10": [5.6, 6.9, 7.9], "optB88-vdW": [6.1, 7.4, 8.3], "RPBE": [6.0, 7.3, 8.2], "range": [0.5, 0.5, 0.4], "range_without_RPBE": [0.5, 0.5, 0.4]}}, "from_the_gas": {"about": "Of an ideal gas that is trapped at every collision, and then either leaves or takes this step, on 15 sites a nm².", "collisions_per_site_and_s_at_10_Pa": [7000.0, 6400.0, 5900.0], "log10_chance_per_collision": {"rev-vdW-DF2": [0.0, 0.0, 0.0], "r²SCAN+rVV10": [0.0, 0.0, 0.0], "optB88-vdW": [0.0, 0.0, 0.0], "RPBE": [0.0, -0.3, -1.1], "range": [0.0, 0.3, 1.1], "range_without_RPBE": [0.0, 0.0, 0.0]}}}, "in_rev-vdW-DF2": {"apart": {"cyclo[C(C(CH2)(CH3))CHCHC(CH3)CHCH]*": "C to 2 Ru; C to 1 Ru (×5)", "cyclo[C(C(CH)(CH3))CHCHC(CH3)CHCH]*": "C to 3 Ru; C to 1 Ru (×5)", "H*": "H to 3 Ru"}, "along_the_path": {"before": {"eV_against_the_top_on_the_structures_mesh": -0.45, "parting_C1–H3_Å": 1.13, "bonded": "C to 2 Ru; C to 1 Ru (×6)"}, "top": {"eV_against_the_top_on_the_structures_mesh": 0.0, "parting_C1–H3_Å": 1.61, "bonded": "C to 3 Ru; H to 1 Ru; C to 1 Ru (×6)"}, "after": {"eV_against_the_top_on_the_structures_mesh": -0.64, "parting_C1–H3_Å": 2.75, "bonded": "C to 3 Ru; H to 3 Ru; C to 1 Ru (×5)"}}, "at_the_top": {"bonds_to_the_slab_Å": {"C1–Ru(s)": [2.09, 2.2, 2.43], "H3–Ru(s)": [1.68], "C4–Ru(s)": [2.19], "C10–Ru(s)": [2.16], "C12–Ru(s)": [2.52], "C14–Ru(s)": [2.17], "C19–Ru(s)": [2.53], "C21–Ru(s)": [2.13]}, "own_bonds_Å": {"C1–C4": 1.45, "C4–C5": 1.51, "C4–C9": 1.47, "C9–C10": 1.46, "C10–C12": 1.44, "C12–C14": 1.45, "C14–C15": 1.51, "C14–C19": 1.44, "C9–C21": 1.45, "C19–C21": 1.45}, "bader_charge_e": -0.7, "bader_charges_e": {"C1": -0.32, "C4": -0.07, "C5": 0.03, "C9": -0.06, "C10": -0.12, "C12": -0.12, "C14": -0.07, "C15": 0.03, "C19": -0.13, "C21": -0.11}, "work_function_eV": {"clean": 5.29, "with_it": 4.33}, "d_band_centre_of_the_bonded_atoms_when_clean_eV": -1.46, "largest_move_of_a_slab_atom_Å": 0.12, "wavenumbers_cm-1": "868i 73 93 131 178 187 198 234 248 255 273 317 333 352 404 460 479 495 514 537 571 583 637 670 737 748 782 845 852 867 920 939 952 997 1001 1015 1048 1097 1109 1138 1202 1243 1279 1284 1320 1351 1355 1365 1385 1403 1422 1426 1427 1431 1766 2723 2886 2914 2943 2948 2962 2985 2986 3009 3056 3075", "structure_Å": "C1 0.00 0.00 1.64; H2 -0.14 -1.01 2.11; H3 -1.51 0.54 1.78; C4 1.12 0.72 2.21; C5 2.02 0.00 3.18; H6 1.72 0.23 4.22; H7 1.96 -1.09 3.03; H8 3.08 0.28 3.06; C9 1.22 2.19 2.10; C10 2.52 2.85 2.18; H11 3.37 2.30 2.60; C12 2.60 4.28 2.14; H13 3.55 4.74 2.44; C14 1.43 5.13 2.21; C15 1.50 6.43 2.97; H16 2.42 6.99 2.73; H17 0.64 7.08 2.74; H18 1.49 6.24 4.06; C19 0.16 4.45 2.08; H20 -0.74 5.03 2.37; C21 0.03 3.01 2.12; H22 -0.89 2.59 2.52; Ru(s) 0.04 -1.81 0.02; Ru(s) -1.32 0.54 0.11; Ru(s) 1.43 0.52 0.05; Ru(s) 2.80 2.91 0.03; Ru(s) 1.40 5.30 0.05; Ru(s) 0.00 2.93 -0.01"}}, "notes": ["Whatever has over nine atoms other than H is in a wider cell than the rest. Each energy is taken against its own cell's clean slab.", "No barrier was sought between the gas and its adsorbed state."], "run_times": ["a search for a fragment's poses with the learned potential PET-MAD (122 atoms): 1,176 s on 16 vCPUs (AMD EPYC).", "a search for a step's saddles with the learned potential PET-MAD (122 atoms): 1,232 s on 16 vCPUs (AMD EPYC).", "rev-vdW-DF2 search for a saddle and its ends in our DFT code, with the learned potential PET-MAD choosing the steps, 2 runs (122 atoms): 1,078 to 1,837 s each on 16 vCPUs (AMD EPYC).", "rev-vdW-DF2 relaxation of a slab in our DFT code (100 atoms): 82 s on 16 vCPUs (AMD EPYC).", "rev-vdW-DF2 single point on a slab in our DFT code, with a search for lower electronic states, 3 runs (100 to 122 atoms): 47 to 1,136 s each on 16 vCPUs (AMD EPYC).", "r²SCAN+rVV10 single point on a slab in our DFT code, with a search for lower electronic states, 2 runs (100 to 122 atoms): 266 to 535 s each on 16 vCPUs (AMD EPYC).", "optB88-vdW single point on a slab in our DFT code, with a search for lower electronic states, 2 runs (100 to 122 atoms): 78 to 144 s each on 16 vCPUs (AMD EPYC).", "RPBE single point on a slab in our DFT code, with a search for lower electronic states, 2 runs (100 to 122 atoms): 54 to 141 s each on 16 vCPUs (AMD EPYC).", "searches for saddles and their ends with a learned potential, and not DFT (122 atoms): 18 s on one shared H100.", "rev-vdW-DF2 force constants of an adsorbate by finite differences in our DFT code, 4 runs (122 atoms): 1,234 to 1,479 s each on 16 vCPUs (AMD EPYC)."]}